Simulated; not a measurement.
{"material": "HfNi₂Ga on AlGaN₂(000-1)", "family": "contacts to nitride semiconductors", "design": {"semiconductor": "AlGaN2", "face": "(000-1)", "contact": "HfNi2Ga"}, "name": "HfNi₂Ga on AlGaN₂(000-1)", "semiconductor": "AlGaN2", "semiconductor_face": "(000-1)", "contact": "HfNi2Ga", "contact_structure": "relaxed from COD 1523077", "contact_space_group": "Fm-3m", "spin": "none, so any magnetic order is left out", "terminating_element": null, "segregated_element": null, "method": "Periodic cells of alternating semiconductor and contact, each with two interfaces and its own orientation of the contact, which takes the strain. The learned potential PET-MAD chose each cell's endings and arrangement. Our DFT code then relaxed all but the semiconductor's middle in r²SCAN (PAW, 480 eV). A barrier joins r²SCAN's Fermi level to the bulk's HSE06 band edges through the electrostatic potential in that middle, with spin–orbit coupling in the valence edge. It is the named face's, and the interface energy is the mean of that face's and the opposite one's. The interface energy is against the bulk semiconductor and the strained contact, whose strain energy is the learned potential's, at the chemical potentials given, which are in the middle of any range that is left free, and against the pure element for any added atoms. That with no reservoir has each cell at the potentials that favour it least, of those that the two crystals allow with the difference between the two mixed elements held as given. A relaxation has settled once its forces are under 0.12 eV/Å and the next step promises under 0.03 eV, or once they are under 0.35 eV/Å and two steps have gained under 0.03 eV.", "check_against_measurements": {"summary": "This method failed its comparison with measurements on such contacts. Against published electron barriers of 13 contacts on GaN and AlN, it was 1.16 eV off (root mean square), though studies of n-type and p-type layers differ by more than that among themselves. Within one study, the difference between two contacts was 1.00 eV off, which is worse than the 0.42 eV of predicting none. AlGaN₂, BN, most compounds and interface energies are unchecked. That comparison came before the search was made to favour stoichiometric faces, and a rerun of most of its cases was still worse than predicting none. The calculated gaps of GaN and AlN are 3.15 and 5.61 eV, against a measured 3.43 (Liu et al., MRS Proceedings) and 6.02 (Physical Review B 82, 075208, 2010). So these values are this method's, and aren't known to be a real contact's.", "properties": {}}, "notes": ["across this face the ordered alloy is a stack of pure planes, and each face is tried with only three of its four endings, so which parent compound's layer the contact meets, and a surplus of up to a plane, needn't be a preference", "on this polar face the barrier is rough, as the potential's slope in the semiconductor's middle is followed in a straight line to the face", "every interface is clean and at 0 K; the search lets the outer 3 to 4 Å of each crystal mix, which for a reactive metal can take up most or all of the contact, as that may be only 11 Å thick", "the search is short and can miss the lowest arrangement, and the barriers have no image lowering or band bending", "the k-mesh is shifted to leave out the zone's centre, so states at a band's very edge aren't sampled; a negative barrier means that the Fermi level lies in the band, and its size is rough", "VASP supplied the band edges' small steps from the k-mesh to the true extrema, and the spin–orbit shift", "the two mixed elements' chemical potentials differ as the energies of formation of AlN and GaN do, or as nearly as the contact allows", "in choosing the cells, any more or less N than a stoichiometric face has was priced at whichever end of the semiconductor's range of chemical potentials favours it least", "AlGaN₂ is an ordered crystal, which stands for the alloy with equal parts", "the search could add or remove outer atoms, so the element that meets the contact needn't be the one that usually ends this face"], "caution": "Some of these results are doubtful; see the notes after them.", "electron_barrier_eV": 1.66, "hole_barrier_eV": 2.53, "hse06_band_gap_eV": 4.18, "interface_energy_J_per_m2": 0.46, "interface_energy_with_no_reservoir_J_per_m2": 1.7, "values_are": "means over the cells", "cells_without_a_result": 0, "barrier_standard_error_eV": 0.48, "barrier_standard_error_is": "from these cells' scatter", "chemical_potentials_against_the_elements_eV": {"Al": -2.6, "Ga": -0.65, "N": -0.65, "Hf": -0.78, "Ni": -0.39}, "cells": [{"contact_face": "(111)", "contact_strains_percent": [-2.3, -2.3], "area_angstrom2": 60.0, "formula": "Al27Ga42Hf16N61Ni26", "electron_barrier_eV": 1.18, "hole_barrier_eV": 3.0, "interface_energy_J_per_m2": 0.52, "rough_electron_barrier_at_the_opposite_face_eV": 1.74, "k_mesh": [4, 4, 1], "largest_force_eV_per_angstrom": 0.03, "relaxation_settled": true, "thickest_mixed_layer_angstrom": 2.2, "contact_atoms": 54, "contact_atoms_over_3.6_angstrom_from_the_semiconductors": 29, "structure_from_the_learned_potential": {"lattice_angstrom": [[6.291, 5.448, 0.0], [-7.864, 2.724, 0.0], [1.376, 2.564, 34.497]], "species": ["Ni", "Ni", "Ni", "Ga", "Ga", "Ga", "Ga", "Ni", "Ni", "Ni", "Ni", "Ni", "Hf", "Hf", "N", "Hf", "Ga", "N", "N", "Hf", "N", "N", "Ga", "N", "Ga", "Ga", "Ga", "N", "N", "N", "N", "N", "N", "Ga", "Ga", "Ga", "Al", "Al", "Al", "Al", "Al", "Al", "Al", "N", "N", "N", "N", "N", "N", "N", "Ga", "Ga", "Ga", "Ga", "Ga", "Ga", "Ga", "N", "N", "N", "N", "N", "N", "N", "Al", "Al", "Al", "Al", "Al", "Al", "Al", "N", "N", "N", "N", "N", "N", "N", "Ga", "Ga", "Ga", "Ga", "Ga", "Ga", "Ga", "N", "N", "N", "N", "N", "N", "N", "Al", "Al", "Al", "Al", "Al", "Al", "Al", "N", "N", "N", "N", "N", "N", "N", "Ga", "Ga", "Ga", "Ga", "Ga", "Ga", "Ga", "N", "N", "N", "N", "N", "N", "N", "Al", "Al", "Al", "Al", "Al", "Al", "Hf", "N", "N", "N", "N", "N", "N", "N", "Ni", "Ni", "Hf", "Hf", "Hf", "Ga", "Ni", "Ni", "Ni", "Ni", "Ga", "Ga", "Ga", "Ga", "Ni", "Ni", "Ni", "Ni", "Hf", "Hf", "Hf", "Hf", "Ni", "Ni", "Ni", "Ni", "Ga", "Ga", "Ga", "Ga", "Ni", "Ni", "Ni", "Ni", "Hf", "Hf", "Hf", "Hf"], "cartesian_positions_angstrom": [[-2.903, 0.979, -13.485], [-6.797, 2.421, -12.966], [-3.703, 5.066, -12.984], [-2.176, 3.226, -12.8], [4.939, 4.63, -12.9], [1.064, 5.996, -12.895], [1.784, 1.943, -12.391], [0.159, 3.72, -12.538], [-0.66, 1.376, -12.012], [-1.327, 5.65, -11.948], [2.632, 4.212, -12.001], [-4.526, 2.944, -11.376], [3.316, 6.32, -10.64], [-7.093, 2.461, -10.41], [1.287, 6.812, -9.949], [-3.462, 5.355, -10.464], [-1.032, 2.922, -10.22], [-3.007, 3.301, -9.967], [-1.536, 6.035, -9.898], [0.695, 4.891, -10.299], [2.842, 4.215, -9.947], [-1.035, 0.885, -9.879], [-3.156, 3.547, -7.972], [-3.221, 5.44, -7.415], [3.037, 3.733, -7.973], [-1.572, 6.29, -7.907], [-1.476, 0.885, -7.887], [0.035, 5.427, -7.302], [-1.519, 8.117, -7.268], [1.561, 2.724, -7.265], [-1.589, 2.698, -7.226], [3.146, 5.528, -7.312], [-4.719, 2.778, -7.214], [-0.033, 3.568, -7.915], [-6.234, 3.665, -8.046], [1.554, 6.482, -7.906], [-4.719, 2.741, -5.344], [-3.167, 5.443, -5.424], [-1.576, 2.72, -5.343], [0.015, 5.438, -5.373], [0.021, -0.016, -5.367], [1.573, 2.719, -5.368], [3.15, 5.466, -5.383], [-6.295, 3.634, -4.796], [3.148, 3.641, -4.842], [-3.144, 3.646, -4.812], [-1.58, 6.33, -4.848], [-1.562, 0.898, -4.816], [0.003, 3.629, -4.812], [1.573, 6.36, -4.816], [-6.291, 3.632, -2.846], [3.145, 3.632, -2.846], [-3.145, 3.632, -2.846], [-1.573, 6.356, -2.846], [-1.573, 0.908, -2.846], [0.0, 3.632, -2.846], [1.573, 6.356, -2.846], [-4.718, 2.724, -2.178], [-3.145, 5.448, -2.178], [-1.573, 2.724, -2.178], [0.0, 5.448, -2.178], [0.0, 0.0, -2.178], [1.573, 2.724, -2.178], [3.145, 5.448, -2.178], [-4.718, 2.724, -0.286], [-3.145, 5.448, -0.286], [-1.573, 2.724, -0.286], [0.0, 5.448, -0.286], [0.0, 0.0, -0.286], [1.573, 2.724, -0.286], [3.145, 5.448, -0.286], [-6.291, 3.632, 0.286], [3.145, 3.632, 0.286], [-3.145, 3.632, 0.286], [-1.573, 6.356, 0.286], [-1.573, 0.908, 0.286], [0.0, 3.632, 0.286], [1.573, 6.356, 0.286], [-6.291, 3.632, 2.252], [3.145, 3.632, 2.252], [-3.145, 3.632, 2.252], [-1.573, 6.356, 2.252], [-1.573, 0.908, 2.252], [0.0, 3.632, 2.252], [1.573, 6.356, 2.252], [-4.718, 2.724, 2.919], [-3.145, 5.448, 2.919], [-1.573, 2.724, 2.919], [0.0, 5.448, 2.919], [0.0, 0.0, 2.919], [1.573, 2.724, 2.919], [3.145, 5.448, 2.919], [-4.719, 2.718, 4.798], [-3.144, 5.453, 4.801], [-1.571, 2.722, 4.797], [0.004, 5.452, 4.798], [0.003, 0.0, 4.806], [1.575, 2.726, 4.801], [3.143, 5.449, 4.802], [-6.285, 3.631, 5.401], [3.144, 3.635, 5.394], [-3.15, 3.629, 5.374], [-1.565, 6.357, 5.4], [-1.575, 0.905, 5.399], [-0.002, 3.638, 5.385], [1.572, 6.354, 5.416], [-0.007, 3.653, 7.32], [-3.158, 3.63, 7.3], [3.141, 3.642, 7.339], [-6.263, 3.639, 7.342], [-1.595, 0.9, 7.339], [1.572, 6.346, 7.376], [-1.552, 6.35, 7.344], [-1.582, 2.734, 7.983], [1.547, 2.734, 8.003], [-3.138, 5.441, 7.972], [-0.002, 5.443, 8.089], [3.144, 5.439, 8.069], [0.009, 0.017, 8.029], [-4.698, 2.722, 8.063], [-1.617, 2.756, 9.821], [1.548, 2.793, 9.863], [-0.003, 5.413, 9.994], [-3.144, 5.428, 9.823], [3.121, 5.392, 9.974], [-4.61, 2.693, 9.945], [0.049, 0.103, 10.122], [-0.065, 3.59, 10.587], [-1.614, 6.273, 10.522], [-1.726, 1.029, 10.536], [3.162, 3.54, 10.456], [1.554, 6.342, 10.572], [-3.092, 3.69, 10.608], [-6.038, 3.764, 10.605], [0.909, 3.73, 12.424], [-1.769, 0.675, 12.457], [-4.881, 4.714, 12.175], [-1.668, 3.464, 12.544], [1.758, 6.171, 12.706], [-2.215, 6.59, 12.452], [0.115, 1.718, 13.721], [3.253, 4.261, 13.578], [-0.554, 5.614, 13.832], [-3.859, 2.915, 13.852], [-6.198, 2.512, 14.407], [0.896, 3.975, 14.773], [-3.007, 5.18, 14.51], [-2.321, 1.281, 14.734], [-1.46, 3.493, 15.451], [2.413, 2.122, 14.728], [1.618, 6.254, 15.564], [5.551, 4.909, 14.561], [-3.979, 3.23, 16.395], [0.152, 1.514, 16.262], [-0.906, 5.946, 16.376], [3.411, 4.288, 16.212], [0.805, 3.997, 17.255], [-3.086, 5.331, 17.683], [-2.332, 1.314, 17.293], [-6.22, 2.605, 17.58], [-1.491, 3.512, 18.188], [2.365, 2.185, 18.248], [1.617, 6.244, 18.082], [5.551, 4.931, 18.312], [-3.83, 3.122, 18.999], [0.025, 1.752, 18.927], [-0.766, 5.76, 18.987], [3.171, 4.446, 18.705], [-6.202, 2.573, 20.081], [-2.443, 1.135, 19.992], [-3.216, 5.504, 20.194], [0.965, 4.08, 19.995]]}, "structure_relaxed_in_r2scan": {"lattice_angstrom": [[6.291, 5.448, 0.0], [-7.864, 2.724, 0.0], [1.334, 2.629, 34.477]], "species": ["Ni", "Ni", "Ni", "Ga", "Ga", "Ga", "Ga", "Ni", "Ni", "Ni", "Ni", "Ni", "Hf", "Hf", "N", "Hf", "Ga", "N", "N", "Hf", "N", "N", "Ga", "N", "Ga", "Ga", "Ga", "N", "N", "N", "N", "N", "N", "Ga", "Ga", "Ga", "Al", "Al", "Al", "Al", "Al", "Al", "Al", "N", "N", "N", "N", "N", "N", "N", "Ga", "Ga", "Ga", "Ga", "Ga", "Ga", "Ga", "N", "N", "N", "N", "N", "N", "N", "Al", "Al", "Al", "Al", "Al", "Al", "Al", "N", "N", "N", "N", "N", "N", "N", "Ga", "Ga", "Ga", "Ga", "Ga", "Ga", "Ga", "N", "N", "N", "N", "N", "N", "N", "Al", "Al", "Al", "Al", "Al", "Al", "Al", "N", "N", "N", "N", "N", "N", "N", "Ga", "Ga", "Ga", "Ga", "Ga", "Ga", "Ga", "N", "N", "N", "N", "N", "N", "N", "Al", "Al", "Al", "Al", "Al", "Al", "Hf", "N", "N", "N", "N", "N", "N", "N", "Ni", "Ni", "Hf", "Hf", "Hf", "Ga", "Ni", "Ni", "Ni", "Ni", "Ga", "Ga", "Ga", "Ga", "Ni", "Ni", "Ni", "Ni", "Hf", "Hf", "Hf", "Hf", "Ni", "Ni", "Ni", "Ni", "Ga", "Ga", "Ga", "Ga", "Ni", "Ni", "Ni", "Ni", "Hf", "Hf", "Hf", "Hf"], "cartesian_positions_angstrom": [[-2.941, 1.003, -13.2], [-6.825, 2.382, -13.032], [-3.707, 5.066, -13.02], [-2.139, 3.24, -12.861], [4.919, 4.626, -12.952], [1.024, 5.941, -12.944], [1.789, 1.906, -12.486], [0.17, 3.677, -12.52], [-0.636, 1.344, -12.019], [-1.345, 5.638, -11.969], [2.627, 4.167, -12.001], [-4.438, 2.858, -11.557], [3.304, 6.266, -10.595], [-7.017, 2.449, -10.437], [1.282, 6.782, -9.921], [-3.472, 5.306, -10.484], [-1.049, 2.873, -10.222], [-2.984, 3.289, -9.945], [-1.539, 6.044, -9.921], [0.64, 4.906, -10.332], [2.838, 4.201, -9.942], [-1.015, 0.88, -9.866], [-3.162, 3.541, -7.978], [-3.215, 5.438, -7.401], [3.035, 3.733, -8.0], [-1.575, 6.303, -7.941], [-1.456, 0.882, -7.898], [0.024, 5.427, -7.296], [-1.525, 8.108, -7.244], [1.566, 2.735, -7.263], [-1.588, 2.697, -7.222], [3.148, 5.532, -7.314], [-4.719, 2.777, -7.2], [-0.031, 3.568, -7.92], [-6.227, 3.676, -8.101], [1.541, 6.487, -7.914], [-4.723, 2.743, -5.353], [-3.167, 5.447, -5.436], [-1.578, 2.721, -5.35], [0.009, 5.436, -5.384], [0.02, -0.017, -5.374], [1.572, 2.719, -5.384], [3.148, 5.469, -5.399], [-6.295, 3.637, -4.782], [3.147, 3.644, -4.827], [-3.145, 3.648, -4.799], [-1.578, 6.331, -4.824], [-1.564, 0.9, -4.8], [0.002, 3.629, -4.799], [1.571, 6.359, -4.804], [-6.291, 3.632, -2.846], [3.145, 3.632, -2.846], [-3.145, 3.632, -2.846], [-1.573, 6.356, -2.846], [-1.573, 0.908, -2.846], [0.0, 3.632, -2.846], [1.573, 6.356, -2.846], [-4.718, 2.724, -2.178], [-3.145, 5.448, -2.178], [-1.573, 2.724, -2.178], [0.0, 5.448, -2.178], [0.0, 0.0, -2.178], [1.573, 2.724, -2.178], [3.145, 5.448, -2.178], [-4.718, 2.724, -0.286], [-3.145, 5.448, -0.286], [-1.573, 2.724, -0.286], [0.0, 5.448, -0.286], [0.0, 0.0, -0.286], [1.573, 2.724, -0.286], [3.145, 5.448, -0.286], [-6.291, 3.632, 0.286], [3.145, 3.632, 0.286], [-3.145, 3.632, 0.286], [-1.573, 6.356, 0.286], [-1.573, 0.908, 0.286], [0.0, 3.632, 0.286], [1.573, 6.356, 0.286], [-6.291, 3.632, 2.252], [3.145, 3.632, 2.252], [-3.145, 3.632, 2.252], [-1.573, 6.356, 2.252], [-1.573, 0.908, 2.252], [0.0, 3.632, 2.252], [1.573, 6.356, 2.252], [-4.718, 2.724, 2.919], [-3.145, 5.448, 2.919], [-1.573, 2.724, 2.919], [0.0, 5.448, 2.919], [0.0, 0.0, 2.919], [1.573, 2.724, 2.919], [3.145, 5.448, 2.919], [-4.719, 2.715, 4.807], [-3.141, 5.451, 4.814], [-1.57, 2.718, 4.806], [0.005, 5.451, 4.807], [0.005, -0.002, 4.813], [1.577, 2.723, 4.811], [3.146, 5.445, 4.813], [-6.284, 3.627, 5.396], [3.146, 3.632, 5.384], [-3.147, 3.624, 5.364], [-1.561, 6.359, 5.396], [-1.569, 0.901, 5.395], [-0.0, 3.636, 5.374], [1.575, 6.352, 5.404], [-0.002, 3.647, 7.324], [-3.15, 3.618, 7.305], [3.144, 3.635, 7.347], [-6.266, 3.627, 7.358], [-1.58, 0.893, 7.358], [1.577, 6.34, 7.377], [-1.544, 6.358, 7.362], [-1.572, 2.729, 7.965], [1.554, 2.726, 7.978], [-3.13, 5.433, 7.935], [0.007, 5.436, 8.066], [3.146, 5.435, 8.041], [0.013, 0.015, 8.052], [-4.693, 2.712, 8.041], [-1.602, 2.752, 9.824], [1.56, 2.782, 9.859], [-0.0, 5.394, 10.004], [-3.135, 5.42, 9.799], [3.12, 5.385, 9.971], [-4.599, 2.684, 9.95], [0.06, 0.093, 10.186], [-0.036, 3.572, 10.558], [-1.606, 6.263, 10.462], [-1.73, 1.02, 10.487], [3.176, 3.545, 10.385], [1.553, 6.331, 10.56], [-3.084, 3.682, 10.55], [-6.022, 3.757, 10.577], [0.89, 3.689, 12.424], [-1.761, 0.625, 12.402], [-4.839, 4.747, 12.142], [-1.739, 3.496, 12.557], [1.726, 6.194, 12.696], [-2.306, 6.512, 12.408], [0.018, 1.752, 13.719], [3.209, 4.299, 13.591], [-0.607, 5.665, 13.815], [-3.928, 2.964, 13.856], [-6.25, 2.549, 14.435], [0.822, 4.023, 14.764], [-3.08, 5.226, 14.558], [-2.386, 1.283, 14.67], [-1.555, 3.502, 15.363], [2.348, 2.162, 14.622], [1.566, 6.305, 15.559], [5.523, 4.914, 14.506], [-4.026, 3.268, 16.401], [0.079, 1.548, 16.226], [-0.954, 5.963, 16.362], [3.338, 4.332, 16.21], [0.783, 4.034, 17.241], [-3.144, 5.385, 17.661], [-2.373, 1.334, 17.268], [-6.271, 2.642, 17.522], [-1.558, 3.556, 18.131], [2.322, 2.226, 18.249], [1.576, 6.289, 18.096], [5.495, 4.951, 18.315], [-3.904, 3.164, 18.984], [-0.03, 1.779, 18.846], [-0.81, 5.802, 18.965], [3.131, 4.493, 18.744], [-6.273, 2.634, 20.042], [-2.461, 1.232, 19.972], [-3.232, 5.513, 20.191], [0.866, 4.091, 19.967]]}}, {"contact_face": "(111)", "contact_strains_percent": [-2.3, -2.3], "area_angstrom2": 60.0, "formula": "Al27Ga44Hf21N61Ni32", "electron_barrier_eV": 2.14, "hole_barrier_eV": 2.05, "interface_energy_J_per_m2": 0.4, "rough_electron_barrier_at_the_opposite_face_eV": 1.64, "k_mesh": [4, 4, 1], "largest_force_eV_per_angstrom": 0.032, "relaxation_settled": true, "thickest_mixed_layer_angstrom": 0.0, "contact_atoms": 69, "contact_atoms_over_3.6_angstrom_from_the_semiconductors": 49, "structure_from_the_learned_potential": {"lattice_angstrom": [[6.291, 5.448, 0.0], [-7.864, 2.724, 0.0], [1.744, -1.347, 37.899]], "species": ["Ni", "Ni", "Ni", "Ga", "Ga", "Ga", "Ga", "Ni", "Ni", "Ni", "Ni", "Ni", "Hf", "Hf", "N", "Hf", "Hf", "N", "N", "N", "N", "Hf", "Ga", "N", "Ga", "Ga", "N", "N", "N", "Ga", "N", "N", "N", "Ga", "Ga", "Ga", "Al", "Al", "Al", "Al", "Al", "Al", "Al", "N", "N", "N", "N", "N", "N", "N", "Ga", "Ga", "Ga", "Ga", "Ga", "Ga", "Ga", "N", "N", "N", "N", "N", "N", "N", "Al", "Al", "Al", "Al", "Al", "Al", "Al", "N", "N", "N", "N", "N", "N", "N", "Ga", "Ga", "Ga", "Ga", "Ga", "Ga", "Ga", "N", "N", "N", "N", "N", "N", "N", "Al", "Al", "Al", "Al", "Al", "Al", "Al", "N", "N", "N", "N", "N", "N", "N", "Ga", "Ga", "Ga", "Ga", "Ga", "Ga", "Ga", "N", "N", "N", "N", "N", "N", "N", "Al", "Al", "Al", "Al", "Al", "Al", "N", "N", "N", "N", "N", "N", "N", "Hf", "Hf", "Hf", "Hf", "Ni", "Ni", "Ni", "Ni", "Ni", "Ga", "Ga", "Ga", "Ga", "Ni", "Ni", "Ni", "Hf", "Hf", "Hf", "Hf", "Ni", "Ni", "Ni", "Ni", "Ga", "Ga", "Ga", "Ga", "Ni", "Ni", "Ni", "Ni", "Hf", "Hf", "Hf", "Hf", "Ni", "Ni", "Ni", "Ni", "Ga", "Ga", "Ga", "Ga", "Ni", "Ni", "Ni", "Ni", "Hf", "Hf", "Hf", "Hf"], "cartesian_positions_angstrom": [[4.027, 5.491, -13.618], [0.029, 6.944, -13.496], [0.894, 2.835, -13.019], [-4.619, 5.96, -13.013], [-7.815, 3.328, -12.92], [-3.824, 1.86, -13.093], [-0.685, 4.608, -12.581], [-3.014, 4.095, -12.733], [-2.285, 6.534, -12.34], [-5.38, 3.7, -12.114], [-1.348, 2.342, -11.721], [1.583, 5.261, -12.027], [3.902, 5.146, -10.822], [-0.204, 7.053, -10.825], [1.532, 6.113, -10.032], [1.386, 2.702, -10.553], [-3.042, 5.099, -10.35], [3.145, 3.458, -9.79], [-1.895, 1.41, -9.932], [-2.004, 6.74, -9.891], [-5.915, 3.455, -10.015], [-3.665, 2.364, -10.362], [3.149, 3.61, -7.855], [1.578, 2.671, -7.322], [-1.631, 6.425, -7.892], [-6.222, 3.568, -7.997], [-3.137, 5.441, -7.229], [-1.585, 2.73, -7.204], [-0.031, 5.472, -7.333], [-0.049, 3.618, -7.87], [-7.867, 2.798, -7.336], [3.167, 5.442, -7.316], [-4.701, 2.641, -7.29], [1.58, 6.258, -7.994], [-1.574, 0.993, -8.023], [-3.112, 3.616, -7.959], [-4.714, 2.702, -5.375], [-3.135, 5.436, -5.34], [-1.57, 2.716, -5.342], [0.001, 5.454, -5.384], [-0.007, 0.024, -5.392], [1.569, 2.724, -5.377], [3.16, 5.457, -5.392], [-6.293, 3.633, -4.836], [3.145, 3.641, -4.841], [-3.149, 3.615, -4.804], [-1.555, 6.365, -4.837], [-1.574, 0.904, -4.808], [0.003, 3.643, -4.83], [1.576, 6.336, -4.824], [-6.291, 3.632, -2.846], [3.145, 3.632, -2.846], [-3.145, 3.632, -2.846], [-1.573, 6.356, -2.846], [-1.573, 0.908, -2.846], [0.0, 3.632, -2.846], [1.573, 6.356, -2.846], [-4.718, 2.724, -2.178], [-3.145, 5.448, -2.178], [-1.573, 2.724, -2.178], [0.0, 5.448, -2.178], [0.0, 0.0, -2.178], [1.573, 2.724, -2.178], [3.145, 5.448, -2.178], [-4.718, 2.724, -0.286], [-3.145, 5.448, -0.286], [-1.573, 2.724, -0.286], [0.0, 5.448, -0.286], [0.0, 0.0, -0.286], [1.573, 2.724, -0.286], [3.145, 5.448, -0.286], [-6.291, 3.632, 0.286], [3.145, 3.632, 0.286], [-3.145, 3.632, 0.286], [-1.573, 6.356, 0.286], [-1.573, 0.908, 0.286], [0.0, 3.632, 0.286], [1.573, 6.356, 0.286], [-6.291, 3.632, 2.252], [3.145, 3.632, 2.252], [-3.145, 3.632, 2.252], [-1.573, 6.356, 2.252], [-1.573, 0.908, 2.252], [0.0, 3.632, 2.252], [1.573, 6.356, 2.252], [-4.718, 2.724, 2.919], [-3.145, 5.448, 2.919], [-1.573, 2.724, 2.919], [0.0, 5.448, 2.919], [0.0, 0.0, 2.919], [1.573, 2.724, 2.919], [3.145, 5.448, 2.919], [-4.715, 2.714, 4.809], [-3.138, 5.452, 4.804], [-1.565, 2.73, 4.811], [0.008, 5.45, 4.812], [-0.002, -0.001, 4.807], [1.568, 2.728, 4.811], [3.137, 5.447, 4.808], [-6.288, 3.63, 5.375], [3.152, 3.628, 5.394], [-3.15, 3.637, 5.382], [-1.574, 6.356, 5.376], [-1.582, 0.907, 5.377], [0.003, 3.634, 5.38], [1.581, 6.357, 5.399], [-6.309, 3.63, 7.313], [-1.586, 0.912, 7.319], [-3.145, 3.634, 7.33], [-1.53, 6.304, 7.336], [0.013, 3.692, 7.345], [1.527, 6.326, 7.372], [3.164, 3.651, 7.352], [-0.004, 5.448, 8.05], [-1.597, 8.144, 7.978], [-4.73, 2.728, 7.989], [1.579, 2.724, 7.99], [-1.556, 2.73, 7.992], [-3.136, 5.445, 8.05], [3.147, 5.473, 8.062], [-1.599, 8.03, 9.81], [-4.811, 2.76, 9.831], [1.62, 2.747, 9.836], [-1.559, 2.769, 9.831], [-3.11, 5.403, 9.928], [3.178, 5.505, 9.933], [-6.388, 3.636, 10.441], [-3.172, 3.578, 10.498], [3.167, 3.653, 10.491], [-1.519, 0.968, 10.553], [-1.707, 6.4, 10.777], [0.04, 3.393, 10.687], [1.755, 6.526, 10.736], [0.05, 5.408, 11.304], [0.067, 1.542, 11.932], [-3.397, 2.316, 12.232], [3.579, 3.719, 12.545], [-1.857, 6.949, 12.894], [-5.114, 4.165, 13.467], [2.026, 5.516, 13.505], [-1.251, 2.884, 13.578], [-0.405, 5.117, 13.993], [0.436, 7.368, 13.916], [4.307, 5.964, 14.192], [1.171, 3.266, 14.195], [-2.839, 4.612, 14.228], [0.376, 0.927, 14.414], [-3.574, 2.307, 15.025], [3.429, 3.704, 15.324], [-1.829, 6.83, 15.671], [1.683, 5.532, 15.989], [-5.311, 4.053, 15.958], [-1.153, 2.858, 15.99], [1.147, 3.237, 17.046], [-2.908, 4.633, 16.886], [4.216, 5.916, 16.802], [0.296, 7.321, 17.171], [0.249, 0.967, 17.745], [-3.6, 2.297, 17.765], [3.415, 3.723, 17.808], [-0.504, 5.033, 17.88], [-2.092, 6.87, 18.181], [1.843, 5.555, 18.685], [-5.197, 4.087, 18.515], [-1.335, 2.775, 18.615], [-2.88, 4.708, 19.548], [1.089, 3.16, 19.592], [0.127, 7.346, 19.669], [4.308, 5.865, 19.588], [0.257, 0.943, 20.912], [-3.675, 2.308, 20.445], [3.412, 3.704, 20.78], [-0.501, 5.022, 20.617], [-2.084, 6.869, 21.609], [1.855, 5.552, 21.424], [-5.214, 4.091, 21.389], [-1.356, 2.753, 21.3], [-2.883, 4.631, 22.129], [1.062, 3.218, 22.05], [0.243, 7.282, 22.351], [4.219, 5.936, 22.252], [-3.617, 2.415, 23.227], [0.314, 1.171, 23.429], [-0.504, 4.856, 23.179], [3.274, 3.606, 23.308]]}, "structure_relaxed_in_r2scan": {"lattice_angstrom": [[6.291, 5.448, 0.0], [-7.864, 2.724, 0.0], [1.836, -1.381, 37.825]], "species": ["Ni", "Ni", "Ni", "Ga", "Ga", "Ga", "Ga", "Ni", "Ni", "Ni", "Ni", "Ni", "Hf", "Hf", "N", "Hf", "Hf", "N", "N", "N", "N", "Hf", "Ga", "N", "Ga", "Ga", "N", "N", "N", "Ga", "N", "N", "N", "Ga", "Ga", "Ga", "Al", "Al", "Al", "Al", "Al", "Al", "Al", "N", "N", "N", "N", "N", "N", "N", "Ga", "Ga", "Ga", "Ga", "Ga", "Ga", "Ga", "N", "N", "N", "N", "N", "N", "N", "Al", "Al", "Al", "Al", "Al", "Al", "Al", "N", "N", "N", "N", "N", "N", "N", "Ga", "Ga", "Ga", "Ga", "Ga", "Ga", "Ga", "N", "N", "N", "N", "N", "N", "N", "Al", "Al", "Al", "Al", "Al", "Al", "Al", "N", "N", "N", "N", "N", "N", "N", "Ga", "Ga", "Ga", "Ga", "Ga", "Ga", "Ga", "N", "N", "N", "N", "N", "N", "N", "Al", "Al", "Al", "Al", "Al", "Al", "N", "N", "N", "N", "N", "N", "N", "Hf", "Hf", "Hf", "Hf", "Ni", "Ni", "Ni", "Ni", "Ni", "Ga", "Ga", "Ga", "Ga", "Ni", "Ni", "Ni", "Hf", "Hf", "Hf", "Hf", "Ni", "Ni", "Ni", "Ni", "Ga", "Ga", "Ga", "Ga", "Ni", "Ni", "Ni", "Ni", "Hf", "Hf", "Hf", "Hf", "Ni", "Ni", "Ni", "Ni", "Ga", "Ga", "Ga", "Ga", "Ni", "Ni", "Ni", "Ni", "Hf", "Hf", "Hf", "Hf"], "cartesian_positions_angstrom": [[3.924, 5.558, -13.414], [-0.067, 6.944, -13.434], [0.78, 2.85, -12.971], [-4.732, 5.979, -12.988], [-7.879, 3.321, -12.964], [-3.965, 1.908, -13.109], [-0.806, 4.649, -12.717], [-3.136, 4.156, -12.684], [-2.403, 6.562, -12.256], [-5.504, 3.655, -12.124], [-1.549, 2.312, -11.854], [1.49, 5.228, -12.05], [3.757, 5.21, -10.751], [-0.233, 7.034, -10.807], [1.574, 6.132, -10.07], [1.22, 2.681, -10.486], [-3.182, 5.145, -10.301], [3.009, 3.48, -9.792], [-1.932, 1.478, -9.895], [-2.034, 6.721, -9.876], [-5.924, 3.454, -9.991], [-3.722, 2.44, -10.349], [3.102, 3.619, -7.833], [1.568, 2.68, -7.243], [-1.621, 6.426, -7.892], [-6.236, 3.608, -7.951], [-3.154, 5.467, -7.248], [-1.552, 2.767, -7.204], [-0.048, 5.446, -7.332], [-0.038, 3.603, -8.139], [-7.874, 2.795, -7.315], [3.169, 5.459, -7.31], [-4.704, 2.648, -7.299], [1.551, 6.254, -7.977], [-1.57, 1.033, -7.99], [-3.102, 3.63, -7.92], [-4.712, 2.702, -5.389], [-3.148, 5.446, -5.355], [-1.559, 2.738, -5.356], [-0.005, 5.438, -5.41], [-0.001, 0.02, -5.395], [1.561, 2.714, -5.368], [3.155, 5.457, -5.391], [-6.284, 3.62, -4.809], [3.142, 3.638, -4.812], [-3.153, 3.63, -4.802], [-1.57, 6.365, -4.825], [-1.57, 0.911, -4.805], [0.007, 3.642, -4.791], [1.571, 6.341, -4.82], [-6.291, 3.632, -2.846], [3.145, 3.632, -2.846], [-3.145, 3.632, -2.846], [-1.573, 6.356, -2.846], [-1.573, 0.908, -2.846], [0.0, 3.632, -2.846], [1.573, 6.356, -2.846], [-4.718, 2.724, -2.178], [-3.145, 5.448, -2.178], [-1.573, 2.724, -2.178], [0.0, 5.448, -2.178], [0.0, 0.0, -2.178], [1.573, 2.724, -2.178], [3.145, 5.448, -2.178], [-4.718, 2.724, -0.286], [-3.145, 5.448, -0.286], [-1.573, 2.724, -0.286], [0.0, 5.448, -0.286], [0.0, 0.0, -0.286], [1.573, 2.724, -0.286], [3.145, 5.448, -0.286], [-6.291, 3.632, 0.286], [3.145, 3.632, 0.286], [-3.145, 3.632, 0.286], [-1.573, 6.356, 0.286], [-1.573, 0.908, 0.286], [0.0, 3.632, 0.286], [1.573, 6.356, 0.286], [-6.291, 3.632, 2.252], [3.145, 3.632, 2.252], [-3.145, 3.632, 2.252], [-1.573, 6.356, 2.252], [-1.573, 0.908, 2.252], [0.0, 3.632, 2.252], [1.573, 6.356, 2.252], [-4.718, 2.724, 2.919], [-3.145, 5.448, 2.919], [-1.573, 2.724, 2.919], [0.0, 5.448, 2.919], [0.0, 0.0, 2.919], [1.573, 2.724, 2.919], [3.145, 5.448, 2.919], [-4.716, 2.716, 4.816], [-3.144, 5.45, 4.81], [-1.567, 2.726, 4.815], [0.005, 5.445, 4.819], [-0.004, -0.008, 4.812], [1.574, 2.726, 4.816], [3.142, 5.45, 4.813], [-6.293, 3.63, 5.374], [3.152, 3.635, 5.402], [-3.145, 3.636, 5.387], [-1.577, 6.348, 5.374], [-1.576, 0.907, 5.382], [0.005, 3.626, 5.379], [1.58, 6.354, 5.389], [-6.308, 3.632, 7.322], [-1.582, 0.907, 7.334], [-3.147, 3.636, 7.343], [-1.531, 6.295, 7.345], [0.015, 3.684, 7.358], [1.535, 6.323, 7.376], [3.17, 3.648, 7.367], [0.004, 5.442, 8.036], [-1.587, 8.134, 7.956], [-4.733, 2.724, 7.974], [1.586, 2.726, 7.99], [-1.559, 2.729, 7.98], [-3.133, 5.441, 8.057], [3.15, 5.466, 8.057], [-1.588, 8.025, 9.799], [-4.808, 2.749, 9.823], [1.619, 2.74, 9.851], [-1.568, 2.748, 9.836], [-3.112, 5.397, 9.952], [3.186, 5.51, 9.946], [-6.383, 3.626, 10.418], [-3.173, 3.566, 10.476], [3.161, 3.654, 10.499], [-1.487, 0.944, 10.494], [-1.695, 6.396, 10.756], [0.03, 3.383, 10.68], [1.746, 6.524, 10.708], [0.055, 5.398, 11.269], [0.058, 1.521, 11.928], [-3.48, 2.389, 12.267], [3.579, 3.757, 12.55], [-1.823, 6.945, 12.855], [-5.131, 4.185, 13.471], [1.998, 5.556, 13.495], [-1.263, 2.943, 13.514], [-0.412, 5.139, 13.98], [0.424, 7.391, 14.008], [4.286, 6.016, 14.175], [1.154, 3.289, 14.204], [-2.848, 4.638, 14.197], [0.353, 0.955, 14.441], [-3.59, 2.349, 15.031], [3.417, 3.708, 15.257], [-1.855, 6.843, 15.628], [1.677, 5.541, 15.976], [-5.314, 4.099, 15.971], [-1.172, 2.894, 15.942], [1.102, 3.259, 17.059], [-2.912, 4.649, 16.877], [4.206, 5.936, 16.784], [0.27, 7.341, 17.106], [0.237, 0.984, 17.735], [-3.633, 2.325, 17.751], [3.389, 3.725, 17.801], [-0.52, 5.054, 17.867], [-2.107, 6.881, 18.154], [1.835, 5.55, 18.652], [-5.226, 4.114, 18.563], [-1.33, 2.776, 18.548], [-2.878, 4.704, 19.512], [1.05, 3.207, 19.594], [0.128, 7.341, 19.62], [4.273, 5.887, 19.532], [0.238, 0.971, 20.809], [-3.694, 2.333, 20.439], [3.386, 3.715, 20.689], [-0.531, 5.052, 20.622], [-2.102, 6.882, 21.529], [1.84, 5.546, 21.394], [-5.242, 4.12, 21.331], [-1.355, 2.769, 21.265], [-2.89, 4.612, 22.077], [1.046, 3.237, 22.109], [0.242, 7.304, 22.23], [4.21, 5.952, 22.176], [-3.656, 2.401, 23.168], [0.288, 1.115, 23.36], [-0.551, 4.917, 23.179], [3.323, 3.612, 23.253]]}}], "notes_on_the_results": {"notes": ["in cell 1 one or more of the contact's atoms have at least four N neighbours, as in their nitride, which the mixed layer's thickness can miss; the barrier is that of this reacted interface", "in 1 of its 2 cells the two crystals have mixed, so the interface isn't abrupt: the barrier there is that of the mixed layer found, and not of the contact's own crystal and face, and the interface energy includes the heat of that reaction, as far as this thin cell and short search let it go", "the search could add or remove atoms at the chemical potentials given, as if from a reservoir, and the interface energy includes what that gained; had the two crystals been their only source, with pure elements left over or the alloy's proportions shifted, the same cells would give 1.70 J/m², or less if those elements reacted in turn"]}, "run_times": ["structure search with the learned potential PET-MAD, 2 runs (172 to 185 atoms): 507 to 789 s each on 16 vCPUs (Intel Xeon).", "r²SCAN relaxation in our DFT code, 2 runs (172 to 185 atoms): 374 to 508 s each on 16 vCPUs (Intel Xeon).", "r²SCAN single point in our DFT code (172 atoms): 2,511 s on 16 vCPUs (Intel Xeon).", "r²SCAN single point in our DFT code (185 atoms): 429 s on 16 vCPUs (Intel Xeon)."]}